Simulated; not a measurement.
{"formula": "Mg4Pt2InGa", "space_group": "P-6m2", "property": "electric field gradients and quadrupole couplings", "method": {"name": "r²SCAN", "program": "dft", "known_error": "In our tests on 74 crystals, 83 quadrupole couplings of various elements lay typically 10% from the measured ones, and within 25% four times in five, though small ones can be far off."}, "notes": ["Spin–orbit coupling is left out, which can move the gradients at and beside Pt and In. In our tests it moved some heavy elements' by next to nothing, and Bi's in Bi₂Se₃ by over half."], "caution": "Some of these results are doubtful; see the notes after them.", "structure": {"cell": {"a": 4.508, "c": 8.501}, "sites": [["Mg", "2g", 0, 0, 0.3324], ["Mg", "2h", "1/3", "2/3", 0.1723], ["Pt", "1a", 0, 0, 0], ["Pt", "1d", "1/3", "2/3", 0.5], ["In", "1e", "2/3", "1/3", 0], ["Ga", "1f", "2/3", "1/3", 0.5]], "relaxed_in": "r²SCAN", "starting_structure": "a calculated one from the Open Quantum Materials Database"}, "values": {"sites": null}, "ground_state": {"method": "r²SCAN", "program": "dft", "energy_above_hull_meV_per_atom": 34, "magnetic_order": "none"}, "notes_on_the_results": {"notes": ["The gradients are for atoms at rest. Vzz is the tensor's principal value of largest size, in 10²¹ V/m², and η its asymmetry. A site's number counts its element's sites in the structure's order. None is given as a value, since a gradient at Pt didn't settle.", "The gradient at Pt1 didn't settle, since its Vzz of about −0.90 changes by 0.90 on a coarser mesh of k-points.", "At Pt2, Vzz = −3.53 along c (towards a neighbouring Mg) and η = 0. A coarser mesh of k-points changes it by 16%.", "By Löwdin's projections, Pt2's d orbitals hold 9.25 electrons, and dxy + dx²−y² − (dxz + dyz)/2 − dz² is −0.08, with z along the axis of Vzz. These counts move charge from anions to cations, so they compare only between sites with like neighbours, and to about 0.03 electron. A positive imbalance makes Vzz more positive, but uneven p orbitals, which aren't counted, often outweigh it.", "Vzz at other sites: Mg1 −0.84, Mg2 −1.03, In +29.5, Ga +14.5.", "At another element's site that isn't called unsure, a coarser mesh of k-points may change the gradient by up to a quarter, or by 0.04 × 10²¹ V/m² where it is small."]}, "run_times": {"this_property": ["r²SCAN single point with electric field gradients (8 atoms, 3,240 k-points, 800 eV cutoff): 41 s on 16 vCPUs (AMD EPYC).", "r²SCAN single point with electric field gradients (8 atoms, 1,568 k-points, 800 eV cutoff): 81 s on 4 vCPUs (AMD EPYC).", "r²SCAN single point (8 atoms, 726 k-points): 25 s on 4 vCPUs (AMD EPYC).", "Together these used 18 vCPU-minutes."]}}